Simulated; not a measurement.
{"formula": "Ca6MgRh2", "space_group": "Immm", "property": "relaxed structure and formation energy", "method": {"name": "r²SCAN", "program": "dft", "known_error": "On alloys and other crystals with few anions or none in our tests, it missed measured formation enthalpies by 0.05 eV per atom and volumes by 1.5% on average. Its competing phases and elements may have used any of our builds. Put on one zero, their energies agreed within 0.13 meV per atom in nine of ten, but about one magnetic run in fifty ended in another state."}, "notes": ["A learned potential took the relaxation's first steps, and DFT finished it. No distortion of lower symmetry was looked for, except any that an order of spins or orbitals brings, so the crystal may be unstable against one.", "In our tests the cohesive energies of 22 transition metals missed by 0.4 eV per atom on average, and a compound carries its elements' errors in proportion.", "The states at the Fermi level are averaged over about 0.1 eV.", "A label such as Ca1 counts that element's sites, in the structure's order.", "The formation energy is relative to fcc Ca, hcp Mg and fcc Rh.", "Our list of phases has no other structure of this formula, so none was compared."], "values": {"formation_energy_eV_per_atom": -0.267, "energy_above_hull_meV_per_atom": 26, "cohesive_energy_eV_per_atom": 3.05, "band_gap_eV": 0.0, "states_at_fermi_level_per_eV_per_atom": 0.53, "unenhanced_sommerfeld_coefficient_mJ_per_K2_per_mol_of_atoms": 1.26, "density_g_per_cm3": 2.95, "volume_Å3_per_atom": 29.43, "magnetic_order": "antiferromagnetic", "kind_of_order_is_decided_in_this_method": true, "net_moment_μB_per_formula_unit": 0.0, "dimensions_of_bonding": 3, "is_polar": false, "nearest_neighbours_Å": {"Rh–Rh": 2.76, "Ca–Rh": 2.78, "Mg–Rh": 2.78, "Ca–Mg": 3.36}, "neighbours": {"Ca1": "2 Rh at 2.78 and 3.22 Å, 2 Mg at 3.36 and 3.48 Å and 4 Ca (2 at 3.46 and 2 at 3.65 Å)", "Ca2": "3 Rh (1 at 2.91 and 2 at 3.24 Å), 6 Ca at 3.39 to 3.81 Å and 1 Mg at 3.67 Å", "Ca3": "3 Rh (2 at 3.00 and 1 at 3.07 Å), 2 Mg at 3.38 and 3.74 Å and 5 Ca (1 at 3.49, 2 at 3.65 and 2 at 3.81 Å)", "Mg1": "2 Rh at 2.78 Å (180° apart) and 8 Ca (4 at 3.36 and 4 at 3.38 Å)", "Mg2": "12 Ca (4 at 3.48, 4 at 3.67 and 4 at 3.74 Å) [icosahedron]", "Rh1": "8 Ca (2 at 2.78, 2 at 3.07 and 4 at 3.24 Å) and 1 Mg at 2.78 Å", "Rh2": "1 Rh at 2.76 Å and 8 Ca (2 at 2.91, 4 at 3.00 and 2 at 3.22 Å)"}, "lowest_mixture_of_other_formulas": [{"formula": "Ca3Rh", "space_group": "Pnma", "share_of_atoms": 0.444, "formation_energy_eV_per_atom": -0.305, "structure_is_by_analogy": true}, {"formula": "Ca5Rh", "space_group": "Pnma", "share_of_atoms": 0.333, "formation_energy_eV_per_atom": -0.215, "structure_is_from": "the Materials Project"}, {"formula": "CaMg2Rh", "space_group": "Pnma", "share_of_atoms": 0.222, "formation_energy_eV_per_atom": -0.385, "structure_is_by_analogy": true}], "energy_above_that_mixture_meV_per_atom": 26}, "structure": {"cell": {"a": 9.814, "b": 9.805, "c": 11.012}, "sites": [["Ca", "8l", 0, 0.2071, 0.243], ["Ca", "8m", 0.3274, 0, 0.3396], ["Ca", "8n", 0.2948, 0.1781, 0], ["Mg", "2a", 0, 0, 0], ["Mg", "2c", 0.5, 0.5, 0], ["Rh", "4g", 0, 0.284, 0], ["Rh", "4j", 0.5, 0, 0.1253]], "relaxed_in": "r²SCAN", "before_relaxation": {"source": "a calculated one from the Alexandria database", "space_group": "Immm", "cell": {"a": 9.702, "b": 9.774, "c": 11.171}, "sites": [["Ca", "8l", 0, 0.2066, 0.2428], ["Ca", "8m", 0.3248, 0, 0.3411], ["Ca", "8n", 0.2973, 0.1786, 0], ["Mg", "2a", 0, 0, 0], ["Mg", "2c", 0.5, 0.5, 0], ["Rh", "4g", 0, 0.287, 0], ["Rh", "4j", 0.5, 0, 0.1308]]}}, "notes_on_the_results": {"notes": ["The hull is built from a list of measured and predicted phases of these elements, in the same method. Most of those were relaxed by a learned potential and then loosely by DFT, which in a few left the potential's cell as it was. Unlike the crystal, the competing phases and elements weren't searched for opposed orders of spins that no one atom holds, which could lower some of them.", "The relaxed crystal is itself among the listed phases, one from Alexandria.", "Each spin is spread over several atoms or lies between them. The spin density's absolute value adds up to 1.03 μB per formula unit, and the moments within atomic spheres, without their signs, to 0.08. The state that counts as parallel spins has a net moment of 0.51 μB per formula unit, though part of that state's own spin density is opposed, so that its absolute value adds up to 0.80. DFT often gives a metal weak moments that the real one lacks, so this one's may not be real."]}, "run_times": {"relaxation_and_ground_state": ["The learned potential PET-MAD, first guess at the structure, which DFT may not use (18 atoms): 13 s on 4 vCPUs (Intel Xeon).", "r²SCAN single point, 2 runs (18 atoms): 23 s (72 k-points, light settings) and 68 s (3×3×3 k-mesh, spin-polarised) on 4 vCPUs (AMD EPYC).", "r²SCAN single point, 9 runs: from 17 s (18 atoms, 192 k-points) to 74 s (36 atoms, 32 k-points, spin-polarised, light settings) on 16 vCPUs (AMD EPYC), summing to 5.7 min.", "r²SCAN relaxation (18 atoms, 72 k-points, spin-polarised, 5 steps): 49 s on 16 vCPUs (AMD EPYC).", "r²SCAN single point, 11 runs (spin-polarised, light settings): from 59 s to 17 min (both of those: 36 atoms, 16 k-points) on 4 vCPUs (Intel Xeon), summing to 57 min.", "r²SCAN single point, 3 runs (36 atoms, 96 k-points, spin-polarised): 3.0 to 8.7 min each on 16 vCPUs (Intel Xeon), summing to 18 min.", "r²SCAN single point with band energies (36 atoms, 96 k-points, bands at 72 k-points, spin-polarised): 6.3 min on 16 vCPUs (Intel Xeon).", "Together these used 12 vCPU-hours."]}}